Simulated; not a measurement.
{"formula": "Ta2VRu", "space_group": "Fm-3m", "property": "optical response and colour of a metal", "method": {"name": "r²SCAN", "program": "dft", "known_error": "In our tests on 21 metals, its reflectance near 633 nm missed the measured one by 4 percentage points in the median, but by 19 to 28 in copper, TiN and AuAl₂, and in an earlier test by 38 in VN."}, "notes": ["The spectrum is that of independent particles, without local fields or spin–orbit coupling. The free electrons' damping isn't calculated, but taken as 0.1 eV. The transitions between bands are smeared by 0.1 eV, and their lifetimes, which would smooth peaks and dips, are left out.", "A reflectance is a flat surface's at normal incidence, and the colour is that of its mirror reflection in daylight. They and ε are means over polarisations. The film is free-standing and has that mean ε, and the sunlight is AM1.5G. The sphere is far smaller than the wavelength, and a value for a range is a mean over photon energy. The dip is the lowest clear local minimum from 390 to 750 nm, and its place is only rough.", "These are the figures of the magnetic order that is given, and can change much with that order. The plasma energy and colour can be far off if the moments are false.", "The lowest plasmon is taken as the first energy at which ε₁ rises through zero with an ε₂ under 2, or under 5 if that zero is sharp. The strongest peak of energy loss can lie far higher. Over 8 eV ε₁ often grazes zero, so the plasmon can be many eV wide, and another zero could have counted. Its energy hasn't been tested against measurement.", "The remaining notes are on the crystal's structure and ground state.", "r²SCAN can give a metal moments that are too large, or that the real one lacks, and can choose the wrong order."], "values": {"unscreened_plasma_energy_of_free_electrons_eV": 4.97, "lowest_plasmon_eV": 16.03, "interband_onset_eV": null, "reflectance_percent": {"450 nm": 60, "550 nm": 62, "633 nm": 58, "650 nm": 59}, "permittivity_at_633_nm": {"ε1": 4.6, "ε2": 31}, "dip_in_reflectance": {"wavelength_nm": 620, "reflectance_percent": 58}, "interband_ε2": {"0.5 eV": 48, "0.75 eV": 45, "1 eV": 46, "1.25 eV": 35, "1.5 eV": 37, "2 eV": 31, "3 eV": 21, "5 eV": 13}, "colour_CIELAB": {"L*": 82, "a*": -2, "b*": 1, "C*": 2}, "sunlight_absorbed_by_an_opaque_piece_percent": 38, "daylight_through_a_10_nm_film_percent": 13, "absorption_of_a_small_sphere_in_water_um2_per_um3": {"400 to 700 nm": 9.6, "700 to 1350 nm": 3.6}, "mean_interband_ε2_from_800_to_2500_nm": 42}, "structure": {"cell": {"a": 6.297}, "sites": [["Ta", "8c", 0.25, 0.25, 0.25], ["V", "4a", 0, 0, 0], ["Ru", "4b", 0.5, 0.5, 0.5]], "relaxed_in": "r²SCAN", "starting_structure": "a calculated one from the Materials Project"}, "ground_state": {"method": "r²SCAN", "program": "dft", "energy_above_hull_meV_per_atom": 33, "magnetic_order": "ferromagnetic"}, "notes_on_the_results": {"notes": ["The mean ε₁ first rises through zero at 0.84 eV, but with an ε₂ of 49 that is too damped to count as a plasmon. The lowest zero that is sharp, or has little loss, is the plasmon at 16.03 eV.", "Up to 8 eV, the mean ε₂ of the transitions between bands has a local peak of 17 at 4.7 eV. It is already over 1 at 0.3 eV, the lowest energy that is looked at, so no onset is given. A clear window, in which it stays under 1 just above the plasmon, is looked for only where the plasmon lies under 5 eV.", "Between 0.5 and 5 eV, a small sphere of it in water absorbs with its most prominent peak at 4.40 eV, where its cross-section for each volume is 35 μm² per μm³ and ε is −0.55 + 13i. The sphere's plasmon needs ε₁ near −3.5 and a small ε₂.", "The remaining notes are on the crystal's structure and ground state.", "The crystal lies 33 meV per atom above another structure of this formula, one from OQMD in space group P4/mmm."]}, "run_times": {"this_property": ["r²SCAN single point with independent-particle optics (4 atoms, 15×15×15 k-mesh, 40 empty bands, spin-polarised): 2.9 min on 4 vCPUs (AMD EPYC)."]}}